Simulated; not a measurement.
{"formula": "Ag2HgGeSe2S2", "space_group": "Fmm2", "property": "spontaneous polarisation and its reversal", "method": {"name": "r²SCAN+rVV10, with a search for a non-polar structure from which the Berry phase could be followed, at 0 K", "program": "The DFT code, with our own scripts for that search", "known_error": "The error of these figures isn't known, since our tests against measurement counted no such run."}, "notes": ["Of four far references that were found, DFT was given only the one that a learned potential, PET-OMat, chose after relaxing each itself. No value here is the potential's.", "The search can miss a real ferroelectric, as in our tests it did NaNO₂, which reverses by turning its groups.", "The values leave out spin–orbit coupling.", "The remaining notes are on the crystal's structure and ground state.", "r²SCAN+rVV10 puts Cu's and Ag's filled d levels too high, so such a compound's gap is typically 0.6 to 1.1 eV too narrow, and can close."], "caution": "Some of these results are doubtful; see the notes after them.", "values": {"spontaneous_polarisation_μC_per_cm2": null, "switching_barrier_upper_bound_meV_per_atom": null, "polar_well_depth_upper_bound_meV_per_atom": null, "ideal_switching_field_upper_bound_MV_per_cm": null}, "structure": {"cell": {"a": 8.003, "b": 8.258, "c": 11.81}, "sites": [["Ag", "8b", 0.25, 0.25, 0], ["Hg", "4a", 0, 0, 0.2383], ["Ge", "4a", 0, 0, 0.7311], ["Se", "8c", 0, 0.2259, 0.855], ["S", "8d", 0.2241, 0, 0.6176]], "relaxed_in": "r²SCAN+rVV10", "starting_structure": "a calculated one from the Open Quantum Materials Database"}, "ground_state": {"method": "r²SCAN+rVV10", "program": "dft", "energy_above_hull_meV_per_atom": 28, "magnetic_order": "none"}, "notes_on_the_results": {"notes": ["This run failed a check, so its figures are only in these notes, as calculated, and aren't given as values. The non-polar structure that was found is so distant that, without a firm path to it, it says little of the polar well.", "No polarisation or barrier is given. The reference is a non-polar structure halfway to the reversed crystal, but it has no gap, or one under 0.15 eV, in r²SCAN+rVV10 (whose gaps are usually too narrow). Each atom is taken straight to a nearby place of its kind in the reversed copy, so routes on which a group turns far, and most on which layers slide, aren't tried.", "Relaxed with its symmetry held, the reference has space group C2/m, and came out 340 meV per atom above the crystal.", "With its own axes and origin, it has a = 7.241 Å, b = 9.092 Å, c = 6.058 Å and beta = 117.4°, with Ag at 4e (0.25, 0.25, 0), Hg at 2c (0, 0, 0.5), Ge at 2d (0, 0.5, 0.5), Se at 4f (0.25, 0.25, 0.5) and S at 4i (0.3157, 0, 0.094).", "The reference lies so high that it says little of how firmly the crystal is polar, and no depth is given for the polar well.", "The search found only far references, which take a large shear, or a shift of over 1.2 Å for some atom or 0.56 Å as a root mean square. A real crystal may well not switch by so long a route."]}, "run_times": {"this_property": ["The learned potential PET-OMat, screening of polarisation-switching paths (8 atoms, 4 paths): 16 s on 4 vCPUs (Intel Xeon).", "r²SCAN+rVV10 relaxation, 2 runs (8 atoms): 21 s (100 k-points, 11 steps) and 27 s (216 k-points, 8 steps) on 16 vCPUs (AMD EPYC).", "r²SCAN+rVV10 single point (8 atoms, 504 k-points): 13 s on 16 vCPUs (AMD EPYC).", "Together these used 17 vCPU-minutes."]}}